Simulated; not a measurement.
{"formula": "RuRhZnSb", "space_group": "F-43m", "property": "band gap", "method": {"name": "HSE06, without phonons or spin–orbit coupling, but for the values that name the coupling", "program": "dft", "known_error": "In our tests HSE06 closed several narrow gaps, of up to 0.3 eV, and an optical one of 0.75 eV. A zero can also be false where the real crystal has a lower symmetry."}, "values": {"band_gap_eV": 0.0, "band_gap_with_spin_orbit_eV": 0.0}, "structure": {"cell": {"a": 6.21}, "sites": [["Ru", "4a", 0, 0, 0], ["Rh", "4b", 0.5, 0.5, 0.5], ["Zn", "4c", 0.25, 0.25, 0.25], ["Sb", "4d", 0.75, 0.75, 0.75]], "relaxed_in": "r²SCAN", "starting_structure": "a calculated one from the Alexandria database"}, "ground_state": {"method": "r²SCAN", "program": "dft", "energy_above_hull_meV_per_atom": 99, "band_gap_eV": 0.0, "band_gap_with_spin_orbit_eV": 0.0, "magnetic_order": "none"}, "notes_on_the_results": {"notes": ["When HSE06 is made self-consistent with spin–orbit coupling, there is still no gap."]}, "run_times": {"this_property": ["HSE06 single point with band energies (4 atoms, 6×6×6 k-mesh, bands at 6 k-points): 17 s on 16 vCPUs (Intel Xeon).", "r²SCAN+SOC single point with band energies (4 atoms, 432 k-points, with a search for the band edges over many further k-points): 22 s on 4 vCPUs (Intel Xeon).", "HSE06+SOC single point with band energies (4 atoms, 6×6×6 k-mesh, bands at 3 k-points): 1.8 min on 16 vCPUs (Intel Xeon).", "Together these used 35 vCPU-minutes."]}}